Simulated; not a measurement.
{"material": "PdSe₂ on WSSe", "family": "stacked monolayers of transition-metal dichalcogenides", "design": {"first": "WSSe", "second": "PdSe2"}, "what": "The band offsets of one monolayer on another. The barrier for an electron is the second sheet's conduction edge less the first's, and for a hole the first's valence edge less the second's. Where a sheet's two faces are of different elements, the one named last faces the other sheet. A polar sheet's free structure may be given either way up. No sheet's stability was tested. Structures are Cartesian, in Å.", "method": "Each free sheet is relaxed in r²SCAN+rVV10 within its structure type, after a rough relaxation in PBEsol. Its band edges against the vacuum are HSE06's, with r²SCAN's shift by spin–orbit coupling. A slightly strained common cell, relaxed in r²SCAN+rVV10, adds the dipole that joining makes. It stands for a twisted or incommensurate stack, on which the spacing and binding depend. The sheets' mixing of states and screening of each other are left out, as are excitons, and an alloy is one ordered cell. All is in VASP, without spin polarisation.", "check_against_measurements": {"summary": "Five measured barriers for electrons, all between dichalcogenides of Mo, W or Pt, were missed by 0.07 eV on average, and the difference between two that share a sheet by 0.13 eV, against 0.29 for predicting no change. Three are differences of excitons' energies that neglect their binding, so are probably too small (Baranowski 2017, Catanzaro 2023, Zhao 2024), one is converted from a valence offset (Li 2021, with Goryca 2019's gaps), and the only one from tunnelling spectra was missed by 0.26 eV (Zhang 2025). No polar sheet, no sheet of Zr, Hf or Pd, and no gap or binding energy was checked.", "properties": {"barrier for electrons": {"bar": "missed, with only five measured junctions and four independent changes, where it asks for six of each (their error in a change was 0.13 eV, against 0.29 for predicting none)", "least_change_taken_as_resolved": "0.3 eV"}}, "failed": {"barrier for holes": "an error in a change of 1.12 eV, against a bar of 0.35 and 1.07 for predicting no change, mostly through three doubtful measurements among nine"}}, "first": {"name": "WSSe", "formula": "WSeS", "structure_type": "trigonal prisms, like MoS₂", "edges_against_the_facing_vacuum_eV": {"r2SCAN": {"valence": -5.272, "conduction": -3.432}, "HSE06": {"valence": -5.459, "conduction": -3.272}, "HSE06_with_spin_orbit_shift": {"valence": -5.229, "conduction": -3.325}}, "edges_in_this_cell's_zone": ["K", "K"], "gap_eV": 1.904, "least_direct_gap_eV": 1.904, "vacuum_rise_from_far_to_facing_side_eV": -0.709, "before_relaxing": {"symbols": ["S", "W", "Se"], "cell": [[3.1702, 0.0, 0.0], [-1.5851, 2.745474, 0.0], [0.0, 0.0, 17.387262]], "positions": [[0.0, 1.830316, 7.0], [0.0, 0.0, 8.583144], [0.0, 1.830316, 10.387262]]}, "relaxed": {"symbols": ["S", "W", "Se"], "cell": [[3.237731, 0.0, 0.0], [-1.618866, 2.803957, 0.0], [0.0, 0.0, 17.230382]], "positions": [[-0.0, 1.869305, 7.0], [-0.0, 0.0, 8.529773], [-0.0, 1.869305, 10.230382]]}}, "second": {"name": "PdSe2", "formula": "PdSe2", "structure_type": "pentagons, like PdSe₂", "edges_against_the_facing_vacuum_eV": {"r2SCAN": {"valence": -5.602, "conduction": -3.962}, "HSE06": {"valence": -6.01, "conduction": -3.734}, "HSE06_with_spin_orbit_shift": {"valence": -6.001, "conduction": -3.749}}, "edges_in_this_cell's_zone": ["0.42 Å⁻¹ from Γ", "0.58 Å⁻¹ from Γ"], "gap_eV": 2.252, "least_direct_gap_eV": 2.351, "vacuum_rise_from_far_to_facing_side_eV": 0.0, "before_relaxing": {"symbols": ["Pd", "Pd", "Se", "Se", "Se", "Se"], "cell": [[5.7498, 0.0, 0.0], [0.0, 5.8793, 0.0], [0.0, 0.0, 15.3986]], "positions": [[0.0, 0.0, 7.6993], [2.8749, 2.93965, 7.6993], [2.242422, -0.67612, 7.0], [-2.242422, 0.67612, 8.3986], [0.632478, 2.26353, 7.0], [-0.632478, -2.26353, 8.3986]]}, "relaxed": {"symbols": ["Pd", "Pd", "Se", "Se", "Se", "Se"], "cell": [[5.646176, 0.0, 0.0], [0.0, 5.847984, 0.0], [0.0, 0.0, 15.520992]], "positions": [[0.0, 0.0, 7.760496], [2.823088, 2.923992, 7.760496], [2.21653, 5.15414, 7.0], [3.429645, 0.693845, 8.520992], [0.606557, 2.230148, 7.0], [5.039618, 3.617837, 8.520992]]}}, "alignment": "type II, with electrons in PdSe₂ and holes in WSSe, 1.55 eV apart", "barriers_from_first_into_second_eV": {"electron": -0.357, "hole": 0.706}, "stack": {"principal_strains": [[0.0054, -0.02], [0.0213, -0.0053]], "spacing_A": 3.393, "rigid_binding_meV_per_A2": 15.99, "rise_of_second_sheet_by_the_dipole_eV": 0.066, "before_relaxing": {"symbols": ["S", "W", "Se", "S", "W", "Se", "S", "W", "Se", "S", "W", "Se", "S", "W", "Se", "S", "W", "Se", "S", "W", "Se", "S", "W", "Se", "S", "W", "Se", "S", "W", "Se", "S", "W", "Se", "S", "W", "Se", "S", "W", "Se", "S", "W", "Se", "S", "W", "Se", "Pd", "Pd", "Se", "Se", "Se", "Se", "Pd", "Pd", "Se", "Se", "Se", "Se", "Pd", "Pd", "Se", "Se", "Se", "Se", "Pd", "Pd", "Se", "Se", "Se", "Se"], "cell": [[11.684892, 0.0, 0.0], [-0.224283, 11.482471, 0.0], [0.0, 0.0, 22.027374]], "positions": [[4.229882, 9.441143, 7.0], [2.906641, 10.716973, 8.529773], [4.229882, 9.441143, 10.230382], [7.360806, 8.675645, 7.0], [6.037564, 9.951475, 8.529773], [7.360806, 8.675645, 10.230382], [10.491729, 7.910146, 7.0], [9.168488, 9.185977, 8.529773], [10.491729, 7.910146, 10.230382], [1.937761, 7.144648, 7.0], [0.614519, 8.420479, 8.529773], [1.937761, 7.144648, 10.230382], [5.068684, 6.37915, 7.0], [3.745442, 7.654981, 8.529773], [5.068684, 6.37915, 10.230382], [8.199607, 5.613652, 7.0], [6.876366, 6.889483, 8.529773], [8.199607, 5.613652, 10.230382], [11.330531, 4.848154, 7.0], [10.007289, 6.123985, 8.529773], [11.330531, 4.848154, 10.230382], [2.776562, 4.082656, 7.0], [1.45332, 5.358487, 8.529773], [2.776562, 4.082656, 10.230382], [5.907485, 3.317158, 7.0], [4.584244, 4.592989, 8.529773], [5.907485, 3.317158, 10.230382], [9.038409, 2.55166, 7.0], [7.715167, 3.82749, 8.529773], [9.038409, 2.55166, 10.230382], [0.48444, 1.786162, 7.0], [10.846091, 3.061992, 8.529773], [0.48444, 1.786162, 10.230382], [3.615364, 1.020664, 7.0], [2.292122, 2.296494, 8.529773], [3.615364, 1.020664, 10.230382], [6.746287, 0.255166, 7.0], [5.423045, 1.530996, 8.529773], [6.746287, 0.255166, 10.230382], [9.652928, 10.972139, 7.0], [8.553969, 0.765498, 8.529773], [9.652928, 10.972139, 10.230382], [1.098959, 10.206641, 7.0], [0.0, 0.0, 8.529773], [1.098959, 10.206641, 10.230382], [0.197859, 5.911236, 14.266878], [3.175152, 3.040618, 14.266878], [5.391141, 3.657388, 15.027374], [0.959164, 2.423849, 13.506382], [2.437942, 5.294467, 15.027374], [3.912364, 0.78677, 13.506382], [6.040305, 5.911236, 14.266878], [9.017598, 3.040618, 14.266878], [11.233587, 3.657388, 15.027374], [6.80161, 2.423849, 13.506382], [8.280388, 5.294467, 15.027374], [9.75481, 0.78677, 13.506382], [0.31, 0.17, 14.266878], [3.063011, 8.781853, 14.266878], [5.279, 9.398624, 15.027374], [0.847023, 8.165084, 13.506382], [2.325801, 11.035702, 15.027374], [3.800223, 6.528006, 13.506382], [6.152446, 0.17, 14.266878], [8.905457, 8.781853, 14.266878], [11.121446, 9.398624, 15.027374], [6.689469, 8.165084, 13.506382], [8.168247, 11.035702, 15.027374], [9.642669, 6.528006, 13.506382]]}, "relaxed": {"symbols": ["S", "W", "Se", "S", "W", "Se", "S", "W", "Se", "S", "W", "Se", "S", "W", "Se", "S", "W", "Se", "S", "W", "Se", "S", "W", "Se", "S", "W", "Se", "S", "W", "Se", "S", "W", "Se", "S", "W", "Se", "S", "W", "Se", "S", "W", "Se", "S", "W", "Se", "Pd", "Pd", "Se", "Se", "Se", "Se", "Pd", "Pd", "Se", "Se", "Se", "Se", "Pd", "Pd", "Se", "Se", "Se", "Se", "Pd", "Pd", "Se", "Se", "Se", "Se"], "cell": [[11.684892, 0.0, 0.0], [-0.224283, 11.482471, 0.0], [0.0, 0.0, 22.137695]], "positions": [[4.236226, 9.438586, 7.010567], [2.902059, 10.71513, 8.544066], [4.233447, 9.443563, 10.266538], [7.363143, 8.676867, 7.003587], [6.033236, 9.953241, 8.54794], [7.375208, 8.677898, 10.243283], [10.500541, 7.903175, 7.00953], [9.167146, 9.184268, 8.535112], [10.492267, 7.913439, 10.259837], [1.941049, 7.143953, 7.015323], [0.610092, 8.42111, 8.551678], [1.939236, 7.143937, 10.261505], [5.070134, 6.382814, 7.008878], [3.740811, 7.657051, 8.552181], [5.077962, 6.379615, 10.25355], [8.204609, 5.612477, 7.010414], [6.87273, 6.89033, 8.542812], [8.194615, 5.611559, 10.261214], [11.33191, 4.851069, 7.014314], [10.000878, 6.123008, 8.55444], [11.332167, 4.847095, 10.26904], [2.775662, 4.088985, 7.005741], [1.446318, 5.357877, 8.552823], [2.779282, 4.080774, 10.263082], [5.91024, 3.319607, 7.005551], [4.574885, 4.595891, 8.543071], [5.902461, 3.323041, 10.250451], [9.041009, 2.551006, 7.011383], [7.70775, 3.827678, 8.54721], [9.039979, 2.551622, 10.260442], [0.483456, 1.787069, 7.002648], [10.839141, 3.063847, 8.547815], [0.484264, 1.775592, 10.240725], [3.619427, 1.020756, 7.002076], [2.2845, 2.301927, 8.537051], [3.614632, 1.027047, 10.235767], [6.751094, 0.253703, 7.007498], [5.420048, 1.53325, 8.541808], [6.748155, 0.255354, 10.263524], [9.653188, 10.972093, 7.0], [8.548503, 0.763826, 8.548681], [9.658458, 10.961399, 10.248593], [1.106931, 10.199994, 7.005445], [-0.005704, -0.005551, 8.536024], [1.101762, 10.211456, 10.26123], [0.200716, 5.911057, 14.363694], [3.180123, 3.044835, 14.370608], [5.396757, 3.670771, 15.121302], [0.954475, 2.424616, 13.653028], [2.431341, 5.26758, 15.117078], [3.914938, 0.800794, 13.676807], [6.042464, 5.905716, 14.367574], [9.023901, 3.048655, 14.373773], [11.23598, 3.679325, 15.137695], [6.804051, 2.404681, 13.648716], [8.276809, 5.271471, 15.112404], [9.757402, 0.818197, 13.653202], [0.313039, 0.169024, 14.364873], [3.063125, 8.785015, 14.365021], [5.276125, 9.410514, 15.136791], [0.840645, 8.15692, 13.623771], [2.313571, 10.999204, 15.132722], [3.799795, 6.547831, 13.646205], [6.158805, 0.160366, 14.377281], [8.907463, 8.786327, 14.362263], [11.124799, 9.411831, 15.11638], [6.674664, 8.154208, 13.649007], [8.166845, 11.003634, 15.11646], [9.647107, 6.553054, 13.63913]]}}, "run_times": ["r²SCAN+rVV10 relaxation of a free sheet in VASP, on 10×10 k-points (3 atoms): 328 s on 16 vCPUs (Intel Xeon).", "r²SCAN and HSE06 bands of a free sheet in VASP, on 18×18 k-points (3 atoms): 591 s on 16 vCPUs (AMD EPYC).", "r²SCAN bands of a free sheet with spin–orbit coupling in VASP, on 36×36 k-points (3 atoms): 524 s on 16 vCPUs (AMD EPYC).", "r²SCAN+rVV10 relaxation of a free sheet in VASP, on 6×6 k-points (6 atoms): 1,271 s on 16 vCPUs (Intel Xeon).", "r²SCAN and HSE06 bands of a free sheet in VASP, on 8×8 k-points (6 atoms): 266 s on 16 vCPUs (AMD EPYC).", "r²SCAN bands of a free sheet with spin–orbit coupling in VASP, on 16×16 k-points (6 atoms): 505 s on 16 vCPUs (AMD EPYC).", "r²SCAN+rVV10 search for the stack's spacing in VASP, on 2×2 k-points (69 atoms): 674 s on 60 vCPUs (Intel Xeon).", "r²SCAN+rVV10 relaxation of the stack in VASP, on 2×2 k-points (69 atoms): 928 s on 60 vCPUs (Intel Xeon).", "r²SCAN+rVV10 energy and dipole of the stack in VASP, on 2×2 k-points (69 atoms): 382 s on 60 vCPUs (Intel Xeon).", "r²SCAN+rVV10 energy and dipole of the stack's lower sheet in VASP, on 2×2 k-points (45 atoms): 853 s on 60 vCPUs (AMD EPYC).", "r²SCAN+rVV10 energy and dipole of the stack's upper sheet in VASP, on 2×2 k-points (24 atoms): 762 s on 60 vCPUs (AMD EPYC)."]}